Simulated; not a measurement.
{"film": "HfN", "face": "HfN(100)", "precursor": "HfCpCl3", "co_reactants": ["NH3"], "abbreviations": {"CpH": "cyclopentadiene, C5H6", "Cp": "cyclopentadienyl, C5H5"}, "about": "A calculated cycle of thermal atomic layer deposition (ALD), in growth on one face of the film itself, so it says nothing of nucleation on another material. Its values are calculated, and use a measurement only where they say so. The precursor and the process may never have been tried, and volatility wasn't calculated. * marks an adsorbed species, (g) a gas and (s) a solid. Formulas show which atoms are joined, and no multiple bonds.", "caveat": "In rev-vdW-DF2's tests of this slab with Cl, CO and an adatom, a finer k-mesh than the energies' moved an energy of adsorption by up to 0.02 eV (1.1%), a wider cell (where the site was the same) by 0.01 eV (0.6%), and more held layers by 0.07 eV (3.0%), where the percentages are of those energies' mean size. Its low work function can bring the program's warning of density in the vacuum, but 7.5 Å more vacuum moved the energies of NH₃, NH₂ and Br by at most 0.001 eV (0.1% of their binding). Vibrations are taken on a rigid slab, so by the reduced mass the stretch of a bond to one of its N, other than H's, can be a quarter or more too low.", "series": ["Thermal ALD on HfN(100) with NH3, in which the metal's precursor changes", "Thermal ALD on HfN(100) from HfCpCl3, in which the co-reactant changes", "Thermal ALD from HfCpCl3 and NH3, in which the film or its face changes"], "conditions": "HfCpCl3 at 10 Pa for 2 s, then NH3 at 100 Pa for 10 s, each followed by 5 s in vacuum.", "method": {"slab": "The slab was cut from the crystal at rev-vdW-DF2's lattice (a = 4.529 Å), and is 6.9 Å thick, with its lowest 50% of atoms held and Hf and N outermost. In rev-vdW-DF2 it had the lowest surface energy of 6 endings with the film's own formula, of 6 low-index faces that aren't polar, each in its smallest cell.", "dft": "Plane-wave PAW DFT in our DFT code. Each adsorbed fragment and each step was calculated alone on a slab about 11 to 14 Å wide. Learned potentials proposed poses and paths, and rev-vdW-DF2 gave the structures and the adsorbates' harmonic vibrations. r²SCAN+rVV10, optB88-vdW and RPBE are single points on those. optB88-vdW is close kin to rev-vdW-DF2, so their agreement shows little. RPBE has no dispersion, and can leave a molecule unbound on those structures, which acts as a false barrier to its landing, so its kinetics means little for bulky precursors.", "network": "The steps were listed by rule: the loss of each ligand, the scissions of small fragments, chosen transfers of H and of ligands, and the ways to volatile products. A step outside that list may be faster. A metal complex or silane that any of our cycles doses is taken only in the pose in which it lands, even where a step makes it on the face. Some have a form that is lower by 0.2 to about 2 eV, so such a step can be far too slow. A larger ligand breaks down only by the one or two routes that a rough search with the learned potential PET-MAD found easiest, and takes H in one order. That choice matters: for one Ru precursor, adding other cycles' carbon fragments cut the growth 7 to 600 times, and the precursor's own deposition thousands of times. On a nitride the metal can also take one NH3, or a fragment of it, which may have fewer H as ligands leave. It keeps that while its other ligands leave in one assumed order. The metal and its N then join a nitride as at a kink, bare or with one adsorbed O, or in the further run with one halogen, and nitrides can grow in every run. No N bridges two adsorbed metal atoms, and the slab's own N can be bonded to, but leaves only by way of the solid. An amine or a hydrazine gives the metal N only by breaking on the face. For crowding, species with only N, H and the metal count as a co-reactant's, whichever reactant brought their N.", "rates": "Harmonic transition-state theory, on the adsorbates' own modes less a saddle's lowest, with those under 50 cm⁻¹ raised to that, and ideal gases with their full entropy. There's no tunnelling, and equivalent paths count once. Diffusion and a molecule's landing in its adsorbed state are assumed to have no barrier. An atom joins or leaves a solid, with no barrier, as a bare adatom. On a flat face a lone one usually lies well above the solid, so the last ligand may leave more easily at a real step or island. A metal atom can also do so with one of the face's O, as at a kink, and in a further run with one halogen. Either can give etching, which may or may not be real. Where DFT's layers of a compound film's own elements, or of Al or Zn, gather into islands, atoms also pass straight between those and the solids, which can speed etching as well as growth, though a step's values are a lone adatom's. Other atoms first have to leave theirs.", "simulation": "Our own mean-field rate equations, with 15 sites a nm² and nothing fitted to measurements, ran from the clean face for up to 100 cycles. Residues can go on building up for thousands, so even a growth that isn't marked as still changing may later fall, or stop. By-products never return, one with a metal, Si or B but no C or H leaves no faster than its vapour pressure in that functional allows (where it isn't also a reactant, and the calculated solids and 100 Pa of O2 can make it up; RPBE's is often many powers of ten above the others', and can give false etching), and the face keeps its structure. In a cycle, residues stay on top and block the face, and a solid that their chemical potentials favour is only noted. The precursor was also run by itself, on the steps that all its cycles on this face share, and once more with its metal's carbides, nitrides, oxides and phosphides free to grow and one atomic layer of the film within reach. Any carbon of its own can also become graphite, with no barrier, in a third such run, and in no other. In those three its own O, and its N except on a nitride, are crowded as its other fragments are. No other solid has a surface of its own, so the model can miss the growth of an oxide that ends a real window. The cycles ended sooner only where they repeated exactly, or were very slow to integrate. Any others are marked as still changing if their deposit varied by over 5% plus 0.005 atoms a nm² in the last 30, unless they swing. A swing's mean can depend on the time steps. The metal and each calculated compound of the film's two elements can grow, with no barrier to nucleation or to mixing, though a bare metal atom reaches a compound only through its pure solid, and one atomic layer of the earlier film can react in each cycle, or in the whole of a reactant's run by itself. Many windows rest on that depth. Bare foreign adatoms that are under 1e-20 a site name no solid, unless the face also holds islands of them, or bare carbon chains.", "crowding": "A fragment's binding weakens as in DFT's layers of it, or of one with the same two or more atoms other than H, and steeply beyond the densest, which a small cell can make too sharp for a large ligand. Any other, and NH3, is raised by the layer's spreading pressure times its van der Waals footprint, and if it's volatile by at most its binding. Any attraction in DFT's layers is left out, unless single atoms gather into islands. A gas with a calculated vapour pressure counts as volatile above 1e-4 Pa, a sharp switch that can itself start or stop the growth. Only this cycle's own layers lend their curves, so another cycle on this face may crowd the same fragment differently. A molecule that may lie on top of the layer takes almost no room, so one that evaporates slowly can pile up past a layer. A metal complex's saddle is raised as its reactants are, and any other by the mean of its two sides. There are no hydrogen bonds between unlike species, so NH3 and H2O are hindered too much. In 5678 of our rev-vdW-DF2 calculations of a fragment or a saddle in a layer of another, made after this rule was chosen, the mean rise was 0.52 eV, and 0.80 eV by this rule, whose mean error was 0.50 eV (77% of the rises' mean size). 40% of those layers were of O, CO, Cl or F, and 75% on pure metals. A full layer can jam, since a step's products need their whole size in it, which can give a false lack of growth. Growth can be very sensitive to those sizes: making one residue 7% smaller cut one cycle's a hundredfold, and giving fragments that differ only in H their own sizes, in place of one, moved some onsets by over 200 K, in several functionals alike. The model also assumes that H crowds only H, that bare metal atoms crowd only each other, that a co-reactant's own O, N, halogen, Si, B, Al or Zn species crowd only each other (but for O beside a halide or oxide precursor), and that all the rest crowd each other. In DFT's layers those groups do crowd each other. The assumption stands in for a real layer's defects and for reactions on top of it, so the groups' amounts can add up to more than a real face holds. One further run has a single group. Where a layer was calculated in two cells, and its lone fragment binds more strongly in the wider one than in the narrower, that gain is left out, as is any smaller repulsion."}, "checks_against_measurements": ["This model missed our pass mark against published processes (70% of each outcome right, and temperatures within 50 K, better than guessing their median and 75% in order). So did an earlier version, whose cases guided its changes. It ran at its own doses, on flat faces, and is fitted to no case, but wasn't built blind to any. Growth counted, self-limited or not, at any temperature that the paper tried, unless one foreign solid stayed favoured. The figures are rev-vdW-DF2's. Its new cases are too few for a pass. Of 6 processes that grew the metal, it grew it in 3, but all of those are just old cases with one more dose. In 6 that grew an oxide or a nitride, it grew no metal, but nothing else either. For 7 precursors, its temperatures of decomposition were a mean 219 K from the published ones (42% of the absolute temperature; +162 K with its sign), or 120 K (23%; +40 K) if their carbon can become graphite, against 85 K for guessing their median. Many of the published ones are only upper bounds, and one is disputed. On the old cases, which are no test of the changes, it grew the metal in 19 of the 24 that did (RPBE in 4, and rev-vdW-DF2 in 2 if every adsorbate crowds every other), and wrongly in 3 of the 11 that didn't. It was off by 78 K (16%; +58 K) in 18 lowest reported temperatures of growth, against 47 K for guessing, and by 267 K (50%; +255 K) in 8 of decomposition, or 126 K (24%; +37 K) with graphite, against 86 K. Temperatures outside 50 to 650 °C count as those ends, and without graphite 9 of the 15 precursors didn't decompose below 650 °C. Most of the processes that grew the metal burn the ligands of Ru, Rh or Ir, and none confirms the model's growth from a chloride, or of a silicide or an aluminide.", "The model also missed our pass mark on published processes for Co, Cu, Ni, Pt, W and four nitrides, with no silicide or aluminide among them. They were listed beforehand, but the model was then changed after runs on closely related cycles, and a few weren't calculated. In rev-vdW-DF2 it grew the metal in 13 of 15 that did (7 if every adsorbate crowds every other, and 4 in RPBE), though two of those were only a Cu precursor's own decomposition. The count stayed at 13 until more of nitrogen's steps were added, which made it 14, but that came after these results had been seen, so the gain is no test. It grew the metal in just 2 of 12 more that had been set aside as poorer tests. It grew a conducting nitride in 2 of 10 that did, and only from 450 °C. Of 28 that gave an oxide, another nitride or nothing, it wrongly grew the conductor in 11 (4 with that crowding), and nothing in 14. With O₂ or O₃ as the only co-reactant, all 12 processes of Co, Cu, Ni and W really gave oxides, but it gave the metal in 7. It was off by a mean 122 K (23% of the absolute temperature; +89 K with its sign) in 11 lowest reported temperatures of growth, most of all on the nitrides, against 79 K for guessing their median. In 11 temperatures of decomposition, many only bounds and none on Cu or Ni, it was off by 264 K (51%; +264 K), or 135 K (26%; +84 K) with graphite, against 66 K. Those figures count as 650 °C the 2 that didn't grow below that, and the 7 that didn't decompose (1 with graphite).", "Against the tabulated enthalpies of 26 whole reactions of 12 precursors (halides, carbonyls and RuO₄), for each molecule of precursor, the mean absolute error was 1.57 eV (47% of the mean size) in rev-vdW-DF2, 1.59 (47%) in r²SCAN+rVV10, 1.94 (57%) in optB88-vdW and 1.76 (52%) in RPBE. Every one was too far uphill in every method, so the methods' spread doesn't show this error. VASP repeated three of them in all but RPBE, and was a further 0.05 to 0.36 eV uphill (2% to 13% of the error). In rev-vdW-DF2, 93 differences between them of over 0.3 eV (5.1 on average) were 15% off, and 95% had the right sign. So rev-vdW-DF2 missed our pass mark (0.5 eV and 15%). For 3 that burn two precursors' ligands, the mean absolute error was 5.53 eV (8.9% of the mean size) in rev-vdW-DF2, 4.46 (7.1%) in r²SCAN+rVV10, 5.67 (9.1%) in optB88-vdW and 4.88 (7.8%) in RPBE. So rev-vdW-DF2 missed our pass mark (the same).", "Against 15 barriers of small molecules on Ru, Rh, Ir and NiAl, derived from measurements (three are those of functionals that match molecular beams, one of them RPBE), the mean absolute error was 0.41 eV (46% of the mean size) in rev-vdW-DF2, 0.50 (55%) in r²SCAN+rVV10, 0.35 (39%) in optB88-vdW and 0.16 (18%) in RPBE. On average rev-vdW-DF2 put the 7 from the gas 0.56 eV (77%) too low, the 5 splittings on the surface 0.29 eV (31%) too low and the 3 recombinations 0.28 eV (22%) too high. In rev-vdW-DF2, 29 differences between them of over 0.2 eV (0.87 on average) were 58% off, and 86% had the right sign. So rev-vdW-DF2 missed our pass mark (0.2 eV and 25%, with differences under 50% off and 85% right in sign). RPBE met it. Trends between faces are barely tested. No measured case had a halogen, a precursor or a large ligand, or was on Mo or a silicide.", "Against 9 binding energies of H, O and small molecules on Ru, Rh and Ir, derived from measurements, the mean absolute error was 0.33 eV (29% of the mean size) in rev-vdW-DF2, 0.49 (43%) in r²SCAN+rVV10, 0.33 (29%) in optB88-vdW and 0.29 (25%) in RPBE. In rev-vdW-DF2, all of them were too strong. RPBE's error is mostly that of NH₃ and two alkanes, which it binds too weakly or not at all. In rev-vdW-DF2, 7 differences between them of over 0.2 eV (0.61 on average) were 25% off, and 100% had the right sign. So rev-vdW-DF2 missed our pass mark (0.2 eV and 25%, with differences under 50% off and 85% right in sign). Trends between faces are barely tested. No measured case had a halogen, a precursor or a large ligand, or was on Mo or a compound."], "this_network": {"fragments": 103, "steps": {"with a saddle": 173, "with no saddle on their lowest proposed path": 7, "with an estimated top": 21, "dropped, since a fragment of theirs falls apart by itself": 2, "left out for want of a value": 3}, "layers": 15, "left_out": ["Hf(NH3)CpCl2* → Hf(HCl)(NH2)CpCl*", "HfCp(NH)Cl* + H* → HfCp(NH)* + HCl*", "HfCl2* + H* → HfCl* + HCl*"]}, "how_steps_are_given": "Each functional's list is the reaction energy and the barrier (electronic, in eV), and log10 of the rate constant per second at 200, 300 and 400 °C. All are for the bare face, and count from reactants that lie apart, so crowding changes them. A rate is the constant times each reactant's coverage, and a landing's is for one site at its dose's pressure. The bonds and the prefactor are rev-vdW-DF2's, and the prefactor goes with the electronic barrier at 300 °C. The lists of fastest steps rank only scissions, chosen transfers and desorption, and not additions or most other reverse steps, which may be faster.", "cycle": {"simulation": "rev-vdW-DF2's at 475 °C", "outcome": "self-limited growth, off the film's composition, with solid C favoured", "its last cycle's balance for each Hf atom, to two figures, without traces but with side reactions, which an endless supply of gas can make huge": "1.5 HfCpCl3(g) + 5800 NH3(g) → 0.33 Hf3N4(s) + 0.51 HfCl4(g) + 1.4 CpH(g) + 0.13 C2H2(g) + 8700 H2(g) + 2900 N2(g) + 2.5 HCl(g)", "doubt": "For its gases to leave at 475 °C, the model's crowding has to weaken their binding: HfCl4's by at least 1.5 eV. On a real face they may stay, or react in another way.", "route": "One closed route along that cycle's net flows, for one unit of Hf3N4. Others run beside it, so its net reaction needn't be the balance.", "net": {"reaction": "3 HfCpCl3(g) + 5 NH3(g) → Hf3N4(s) + 3 CpH(g) + 3/2 H2(g) + 1/2 N2(g) + 9 HCl(g)", "electronic energy, and free energy at 200, 300 and 400 °C with each gas at 1 bar, in eV": {"rev-vdW-DF2": [8.91, 4.29, 3.62, 2.94], "r²SCAN+rVV10": [9.7, 5.07, 4.4, 3.73], "optB88-vdW": [9.01, 4.39, 3.72, 3.04], "RPBE": [10.63, 6.01, 5.33, 4.66]}, "agreement": "The functionals agree on the sign at 300 °C, where they differ by up to 1.71 eV, or 40% of its mean size."}, "doses": [{"dose": "HfCpCl3", "sum": "3 HfCpCl3(g) → 3 Hf(cyclo[CCHCHCHCH])Cl3* + 3/2 H2(g)", "steps": [{"step": "HfCpCl3(g) → HfCpCl3*", "times": "3", "rev-vdW-DF2": [-3.48, 0.0, 3.6, 3.6, 3.6], "r²SCAN+rVV10": [-4.06, 0.0, 3.6, 3.6, 3.6], "optB88-vdW": [-3.67, 0.0, 3.6, 3.6, 3.6], "RPBE": [-1.44, 0.0, 3.6, 3.6, 3.6]}, {"step": "HfCpCl3* → Hf(cyclo[CCHCHCHCH])Cl3* + H*", "times": "3", "rev-vdW-DF2": [-0.67, 1.0, 3.4, 5.0, 6.2], "r²SCAN+rVV10": [-0.95, 0.97, 3.7, 5.2, 6.3], "optB88-vdW": [-0.85, 1.0, 3.4, 5.0, 6.1], "RPBE": [-0.53, 1.08, 2.5, 4.3, 5.5], "bonds_at_the_saddle": "C–H 1.57 Å", "log10_prefactor": 13.8}, {"step": "2 H* → H2*", "times": "3/2", "rev-vdW-DF2": [0.57, 1.15, 0.9, 3.0, 4.5], "r²SCAN+rVV10": [0.92, 1.37, -1.5, 1.1, 2.9], "optB88-vdW": [0.73, 1.28, -0.5, 1.8, 3.5], "RPBE": [0.76, 1.35, -1.2, 1.3, 3.0], "bonds_at_the_saddle": "H–H 1.17 Å", "log10_prefactor": 13.1}, {"step": "H2* → H2(g)", "times": "3/2", "rev-vdW-DF2": [0.15, 0.15, 12.4, 12.5, 12.6], "r²SCAN+rVV10": [0.22, 0.22, 11.7, 11.9, 12.1], "optB88-vdW": [0.16, 0.16, 12.3, 12.5, 12.5], "RPBE": [-0.05, 0.0, 13.0, 13.1, 13.1], "log10_prefactor": 13.9}]}, {"dose": "NH3", "sum": "3 Hf(cyclo[CCHCHCHCH])Cl3* + 5 NH3(g) → Hf3N4(s) + 3 CpH(g) + 1/2 N2(g) + 9 HCl(g)", "steps": [{"step": "NH3(g) → NH3*", "times": "5", "rev-vdW-DF2": [-1.07, 0.0, 5.3, 5.2, 5.2], "r²SCAN+rVV10": [-1.17, 0.0, 5.3, 5.2, 5.2], "optB88-vdW": [-1.11, 0.0, 5.3, 5.2, 5.2], "RPBE": [-0.59, 0.0, 5.3, 5.2, 5.2]}, {"step": "NH3* → NH2* + H*", "times": "5", "rev-vdW-DF2": [-0.43, 1.02, 2.7, 4.3, 5.4], "r²SCAN+rVV10": [-0.74, 0.99, 3.0, 4.5, 5.6], "optB88-vdW": [-0.59, 1.06, 2.3, 4.0, 5.2], "RPBE": [-0.46, 1.06, 2.2, 3.9, 5.1], "bonds_at_the_saddle": "N–H 1.46 Å", "log10_prefactor": 13.3}, {"step": "NH2* → NH* + H*", "times": "6", "rev-vdW-DF2": [0.66, 1.87, -4.5, -1.3, 0.9], "r²SCAN+rVV10": [0.42, 1.88, -4.6, -1.5, 0.8], "optB88-vdW": [0.47, 1.81, -3.8, -0.8, 1.4], "RPBE": [0.33, 1.72, -2.9, 0.0, 2.0], "bonds_at_the_saddle": "N–H 1.61 Å", "log10_prefactor": 15.1}, {"step": "2 NH* → NH2* + N*", "rev-vdW-DF2": [0.31, 0.72, 5.0, 6.1, 6.9], "r²SCAN+rVV10": [0.36, 0.76, 4.6, 5.8, 6.7], "optB88-vdW": [0.39, 0.82, 3.9, 5.3, 6.2], "RPBE": [0.72, 1.11, 0.9, 2.7, 4.0], "bonds_at_the_saddle": "N–H 1.33 Å, N–H 1.31 Å", "log10_prefactor": 12.5}, {"step": "2 NH* → NHNH*", "times": "1/2", "rev-vdW-DF2": [0.41, -4.1, -1.3, 0.7], "r²SCAN+rVV10": [0.78, 1.85, -7.8, -4.4, -1.9], "optB88-vdW": [0.64, 1.66, -5.7, -2.7, -0.5], "RPBE": [0.83, 2.04, -9.8, -6.0, -3.3], "bonds_at_the_saddle": "N–N 1.93 Å", "log10_prefactor": 11.9}, {"step": "NHNH* → NHN* + H*", "times": "1/2", "rev-vdW-DF2": [0.34, 1.3, 0.6, 2.8, 4.3], "r²SCAN+rVV10": [0.17, 1.33, 0.3, 2.5, 4.1], "optB88-vdW": [1.3, 0.7, 2.8, 4.4], "RPBE": [0.28, 1.33, 0.4, 2.6, 4.1], "bonds_at_the_saddle": "N–H 1.61 Å", "log10_prefactor": 14.2}, {"step": "NHN* → N2* + H*", "times": "1/2", "rev-vdW-DF2": [-0.25, 0.89, 5.3, 6.6, 7.6], "r²SCAN+rVV10": [-0.19, 0.91, 5.1, 6.5, 7.5], "optB88-vdW": [-0.29, 0.9, 5.2, 6.6, 7.5], "RPBE": [-0.56, 0.93, 4.9, 6.3, 7.3], "bonds_at_the_saddle": "N–H 1.42 Å", "log10_prefactor": 14.5}, {"step": "N2* → N2(g)", "times": "1/2", "rev-vdW-DF2": [0.69, 0.69, 8.0, 9.2, 9.9], "r²SCAN+rVV10": [0.78, 0.78, 7.1, 8.4, 9.3], "optB88-vdW": [0.75, 0.75, 7.4, 8.7, 9.5], "RPBE": [0.34, 0.34, 11.7, 12.2, 12.5], "log10_prefactor": 15.2}, {"step": "Hf(cyclo[CCHCHCHCH])Cl3* + H* → HfCpCl3*", "times": "3", "rev-vdW-DF2": [0.67, 1.66, -5.8, -2.6, -0.4], "r²SCAN+rVV10": [0.95, 1.93, -8.5, -4.9, -2.4], "optB88-vdW": [0.85, 1.85, -7.7, -4.2, -1.8], "RPBE": [0.53, 1.61, -5.2, -2.2, 0.0], "bonds_at_the_saddle": "C–H 1.57 Å", "log10_prefactor": 12.0}, {"step": "HfCpCl3* + NH* → HfCp(NH)Cl3*", "times": "3", "rev-vdW-DF2": [-1.43, 0.6, 5.6, 6.7, 7.5], "r²SCAN+rVV10": [-1.42, 0.68, 4.7, 6.0, 6.9], "optB88-vdW": [-1.39, 0.63, 5.3, 6.5, 7.3], "RPBE": [-1.66, 0.59, 5.7, 6.8, 7.6], "bonds_at_the_saddle": "Hf–N 2.96 Å", "log10_prefactor": 12.0}, {"step": "HfCp(NH)Cl3* → HfCp(NH)Cl2* + Cl*", "times": "3", "rev-vdW-DF2": [0.04, 0.59, 6.4, 7.5, 8.3], "r²SCAN+rVV10": [-0.02, 0.62, 6.2, 7.3, 8.1], "optB88-vdW": [0.03, 0.59, 6.5, 7.6, 8.3], "RPBE": [0.22, 0.61, 6.2, 7.3, 8.1], "bonds_at_the_saddle": "Hf–Cl 4.14 Å", "log10_prefactor": 12.7}, {"step": "HfCp(NH)Cl2* → HfCpNCl2* + H*", "times": "3", "rev-vdW-DF2": [-1.5, 1.2, 3.0], "r²SCAN+rVV10": [0.27, 1.46, -0.9, 1.6, 3.4], "optB88-vdW": [0.35, 1.47, -1.1, 1.5, 3.3], "RPBE": [0.34, 1.07, 3.2, 5.0, 6.3], "bonds_at_the_saddle": "N–H 1.37 Å", "log10_prefactor": 14.5}, {"step": "HfCpNCl2* → HfCpNCl* + Cl*", "times": "3", "rev-vdW-DF2": [0.08, 11.5, 11.7, 11.8], "r²SCAN+rVV10": [-0.26, 0.09, 11.4, 11.6, 11.7], "optB88-vdW": [0.08, 11.5, 11.7, 11.8], "RPBE": [-0.48, 0.08, 11.6, 11.7, 11.8], "bonds_at_the_saddle": "Hf–Cl 3.51 Å", "log10_prefactor": 12.4}, {"step": "HfCpNCl* → HfCpN* + Cl*", "times": "3", "rev-vdW-DF2": [0.4, 0.83, 3.9, 5.5, 6.6], "r²SCAN+rVV10": [0.28, 0.69, 5.4, 6.7, 7.6], "optB88-vdW": [0.31, 0.77, 4.6, 6.0, 7.0], "RPBE": [0.17, 0.77, 4.6, 6.0, 7.0], "bonds_at_the_saddle": "Hf–Cl 3.44 Å", "log10_prefactor": 12.8}, {"step": "HfCpN* → HfN* + (Cp)*", "times": "3", "note": "Its top is the highest of several saddles.", "rev-vdW-DF2": [0.52, 0.86, 3.8, 5.3, 6.4], "r²SCAN+rVV10": [0.59, 0.92, 3.3, 4.9, 6.0], "optB88-vdW": [0.46, 0.82, 4.3, 5.8, 6.8], "RPBE": [0.77, 1.25, -0.3, 1.9, 3.5], "bonds_at_the_saddle": "Hf–C 2.98 Å", "log10_prefactor": 12.9}, {"step": "(Cp)* + H* → CpH*", "times": "3", "rev-vdW-DF2": [0.61, 1.42, -2.8, -0.2, 1.7], "r²SCAN+rVV10": [0.62, 1.52, -3.9, -1.1, 0.9], "optB88-vdW": [0.63, 1.44, -3.0, -0.4, 1.5], "RPBE": [0.65, 1.5, -3.7, -0.9, 1.0], "bonds_at_the_saddle": "C–H 1.68 Å", "log10_prefactor": 12.3}, {"step": "CpH* → CpH(g)", "times": "3", "rev-vdW-DF2": [1.72, 1.72, -0.3, 2.8, 5.0], "r²SCAN+rVV10": [2.26, 2.26, -6.1, -1.9, 1.0], "optB88-vdW": [1.93, 1.93, -2.5, 1.0, 3.5], "RPBE": [0.63, 0.63, 11.4, 12.5, 13.1], "log10_prefactor": 18.0}, {"step": "HfN* → HfN(s), as at a kink, with no saddle by assumption", "times": "3", "reaction_energy_eV": {"rev-vdW-DF2": -3.27, "r²SCAN+rVV10": -3.31, "optB88-vdW": -3.12, "RPBE": -2.89}}, {"step": "3 HfN(s) + N* → Hf3N4(s)", "reaction_energy_eV": {"rev-vdW-DF2": -1.29, "r²SCAN+rVV10": -1.35, "optB88-vdW": -1.24, "RPBE": -0.97}}, {"step": "Cl* + H* → HCl(g)", "times": "9", "note": "No minimum was found for HCl*, whose pieces stand for it.", "rev-vdW-DF2": [2.85, 2.85, -15.3, -10.0, -6.4], "r²SCAN+rVV10": [3.38, 3.38, -20.9, -14.7, -10.3], "optB88-vdW": [3.08, 3.08, -17.7, -12.1, -8.1], "RPBE": [2.63, 2.63, -12.9, -8.1, -4.7], "log10_prefactor": 15.0}]}]}, "competing_reactions": {"fastest_steps_of_each_reactant_and_ligand": {"HfCpCl3*": [{"step": "HfCpCl3* → HfCpCl2* + Cl*", "rev-vdW-DF2": [-0.01, 0.31, 9.4, 9.9, 10.3], "r²SCAN+rVV10": [-0.07, 0.32, 9.3, 9.9, 10.3], "optB88-vdW": [-0.04, 0.3, 9.5, 10.0, 10.4], "RPBE": [-0.37, 0.3, 9.5, 10.0, 10.4], "bonds_at_the_saddle": "Hf–Cl 3.34 Å", "log10_prefactor": 12.7}, {"step": "HfCpCl3* → HfCl3* + (Cp)*", "note": "Its top is the highest of several saddles.", "rev-vdW-DF2": [0.46, 0.81, 5.1, 6.5, 7.6], "r²SCAN+rVV10": [0.33, 0.84, 4.8, 6.3, 7.3], "optB88-vdW": [0.39, 0.73, 5.9, 7.2, 8.1], "RPBE": [0.44, 0.81, 5.2, 6.6, 7.6], "bonds_at_the_saddle": "Hf–C 2.35 Å", "log10_prefactor": 13.7}, {"step": "HfCpCl3* → Hf(cyclo[CCHCHCHCH])Cl3* + H*", "values": "as above"}, {"step": "HfCpCl3* → HfCpCl3(g)", "rev-vdW-DF2": [3.48, 3.48, -17.2, -10.9, -6.5], "r²SCAN+rVV10": [4.06, 4.06, -23.4, -16.0, -10.9], "optB88-vdW": [3.67, 3.67, -19.3, -12.6, -8.0], "RPBE": [1.44, 1.44, 4.5, 7.0, 8.8], "log10_prefactor": 19.7}], "NH3*": [{"step": "NH3* + NH* → 2 NH2*", "rev-vdW-DF2": [-1.08, 0.0, 13.0, 13.1, 13.1], "r²SCAN+rVV10": [-1.15, 0.0, 13.0, 13.1, 13.1], "optB88-vdW": [-1.06, 0.0, 13.0, 13.1, 13.1], "RPBE": [-0.8, 0.0, 13.0, 13.1, 13.1], "bonds_at_the_saddle": "N–H 1.41 Å, N–H 1.25 Å", "log10_prefactor": 13.1}, {"step": "NH3* + N* → NH2* + NH*", "rev-vdW-DF2": [-1.4, 0.0, 13.0, 13.1, 13.1], "r²SCAN+rVV10": [0.0, 13.0, 13.1, 13.1], "optB88-vdW": [-1.45, 0.0, 13.0, 13.1, 13.1], "RPBE": [-1.52, 0.0, 13.0, 13.1, 13.1], "bonds_at_the_saddle": "N–H 1.44 Å, N–H 1.26 Å", "log10_prefactor": 13.1}, {"step": "NH3* → NH3(g)", "rev-vdW-DF2": [1.07, 1.07, 4.5, 6.3, 7.5], "r²SCAN+rVV10": [1.17, 1.17, 3.4, 5.4, 6.7], "optB88-vdW": [1.11, 1.11, 4.1, 5.9, 7.2], "RPBE": [0.59, 0.59, 9.6, 10.5, 11.1], "log10_prefactor": 15.7}, {"step": "NH3* → NH2* + H*", "values": "as above"}], "(Cp)*": [{"step": "(Cp)* → cyclo[CCHCHCHCH]* + H*", "rev-vdW-DF2": [0.37, 1.6, -3.6, -0.8, 1.1], "r²SCAN+rVV10": [0.07, 1.48, -2.3, 0.2, 2.0], "optB88-vdW": [1.56, -3.1, -0.5, 1.4], "RPBE": [0.3, 1.57, -3.2, -0.5, 1.3], "bonds_at_the_saddle": "C–H 1.68 Å", "log10_prefactor": 13.2}]}, "the_precursor_alone": {"about": "One dose and purge of the precursor on the clean face at 400 °C, in rev-vdW-DF2's simulation.", "gases_given_off_less_taken_up_per_nm2": {"HfCpCl3(g)": -1.6, "H2(g)": 0.81}, "left_on_each_nm2": {"Hf(cyclo[CCHCHCHCH])Cl3*": 1.6}, "one_of_its_routes": "HfCpCl3(g) → Hf(cyclo[CCHCHCHCH])Cl3* + 1/2 H2(g)", "steps": [{"step": "HfCpCl3(g) → HfCpCl3*", "values": "as above"}, {"step": "HfCpCl3* → Hf(cyclo[CCHCHCHCH])Cl3* + H*", "values": "as above"}, {"step": "2 H* → H2*", "times": "1/2", "values": "as above"}, {"step": "H2* → H2(g)", "times": "1/2", "values": "as above"}]}, "by_thermodynamics": {"about": "Each reactant's most favourable overall reaction by itself or with the film, whatever its rate, among the calculated solids and this network's gases, by rev-vdW-DF2's free energy at 300 °C.", "HfCpCl3": {"reaction": "HfCpCl3(g) → 1/4 HfC(s) + 7/2 C(s) + 3/4 HfCl4(g) + 5/4 CH4(g)", "electronic energy, and free energy at 200, 300 and 400 °C with each gas at 1 bar, in eV": {"rev-vdW-DF2": [-1.41, -1.97, -2.07, -2.16], "r²SCAN+rVV10": [-1.4, -1.96, -2.06, -2.15], "optB88-vdW": [-1.45, -2.01, -2.11, -2.2], "RPBE": [-1.06, -1.62, -1.72, -1.81]}, "agreement": "The functionals agree on the sign at 300 °C, where they differ by up to 0.39 eV, or 20% of its mean size."}, "NH3": {"reaction": "3 HfN(s) + NH3(g) → Hf3N4(s) + 3/2 H2(g)", "electronic energy, and free energy at 200, 300 and 400 °C with each gas at 1 bar, in eV": {"rev-vdW-DF2": [-0.07, -0.45, -0.47, -0.5], "r²SCAN+rVV10": [-0.35, -0.73, -0.75, -0.77], "optB88-vdW": [-0.27, -0.65, -0.67, -0.69], "RPBE": [0.44, 0.06, 0.04, 0.02]}, "agreement": "The functionals disagree on the sign at 300 °C, where they differ by up to 0.79 eV, or 164% of its mean size."}}, "decomposition_in_the_gas": {"method": "Single points in Gaussian bases in our DFT code, on PBE0-D3(BJ) structures, for the single steps that a search with the learned potential OrbMol-v2 found likeliest. Saddles have transition-state theory's rates, and bonds that break without one a ceiling, from rejoining at every collision. The rates are for 10 Pa of the vapour in 100 Pa of N2, and are forward ones alone, so less is lost where the products rejoin. Surfaces, chains and routes of several steps aren't counted, and can be far faster. Against 5 measured rates of silanes' and aluminium alkyls' eliminations at high pressure, the rates were off by a mean factor of 18.1 in ωB97M-V, 19.8 in PBE0-D3(BJ) and 86.0 in r²SCAN-D4. As free-energy barriers, in ωB97M-V, 8 differences between them of over 0.2 eV (0.68 on average) were 29% off, and 100% had the right sign. So ωB97M-V missed our pass mark (tenfold, with differences under 50% off and 85% right in sign). No transition metal's rate was checked, nor the slowing at low pressure. These rates aren't in the simulation.", "HfCpCl3": {"fastest_at_400_°C": "HfCpCl3 → HfCl3 + Cp", "log10 of a ceiling on the calculated channels' forward rate per second at 200, 300 and 400 °C": {"ωB97M-V": [-28.7, -20.4, -14.6], "PBE0-D3(BJ)": [-27.5, -19.4, -13.7], "r²SCAN-D4": [-26.0, -18.2, -12.7], "ωB97M(2)": [-30.4, -21.8, -15.7], "CCSD(T)": [-29.0, -20.6, -14.7]}}, "NH3": {"fastest_at_400_°C": "NH3 → NH2 + H", "log10 of a ceiling on the calculated channels' forward rate per second at 200, 300 and 400 °C": {"ωB97M-V": [-38.2, -29.6, -23.6], "PBE0-D3(BJ)": [-36.8, -28.6, -22.7], "r²SCAN-D4": [-36.3, -28.1, -22.3], "ωB97M(2)": [-38.4, -29.8, -23.8], "CCSD(T)": [-37.9, -29.4, -23.5]}}}}, "simulated_growth": {"about": "Simulated every 25 °C. Growth is the metal's atoms a nm² in the last cycle, and counts from 0.15. It's unlimited, as in chemical vapour deposition, if it's over 30 or if a dose of the precursor by itself still deposits over a quarter as much after 200 to 1,900 s of it, on the shared steps, which lack any traps or routes that this cycle's add. That deposit may then still be changing, by tenfold or more. What one reactant deposits otherwise is named at about that share, and etching is a net loss of the metal. Such rates assume an endless supply of gas. Self-limited growth needn't be saturated, since the cycle may clear the residues that stop a reactant by itself. A window is where growth is self-limited, the metal's share of the deposit is within 9 at.% of the film's, the precursor doesn't go on depositing with its residues, and no foreign solid is named. One is named only if it's favoured at the end of every dose (in unlimited growth, of the precursor's), among the elements and the incomplete set of compounds, nearly all binary, that were calculated. The face also has to hold over one atom a nm² of each of its foreign elements, even if only in whole ligands, so a solid may be favoured within a window too. Of several, the one that gains most for each of its atoms is named, though another may be more stable. Here a deposit with over 7 N for 6 Hf is off the film's composition too, since Hf3N4 would otherwise count as HfN. Wherever growth passed those tests as self-limited, up to five cycles were also run with the precursor's dose 100 times as long, and likewise with that of any co-reactant with Al or Zn. The precursor's part of a deposit is its metal, and that co-reactant's is all the rest. Unless that part was then under 4.5 atoms a nm², or under 7.5 times the usual growth, whole runs followed with the dose 10 and 100 times as long, and one that swings gives its mean. A rise from one length to the next is steep if each usual dose's length adds over 0.15 atoms a nm², and over a quarter of the usual growth. Growth doesn't count as self-limited where that part passes 45 atoms a nm² (80 for the precursor on a metal, with a co-reactant of Si or B, or with one of Al or Zn where the precursor alone deposits under 0.15) with or after a steep rise, even if it then levels off. Where the hundredfold dose gave under 45, but over 13.5 and over 22.5 times the usual growth, a dose 1,000 times as long was run too, which counts only if its own rise is steep. All those runs start from the clean face, which a longer dose can poison sooner, so a rise can be missed. The amounts are given up to 400 °C, and not for the further runs. All four functionals put every checked deposition from a halide, a carbonyl or RuO4 too far uphill, by about half of its enthalpy's mean size, so a lack of growth, or etching, may be false even where they agree.", "doubt": "On a nitride the model has only some of the states through which a real cycle may run, and the metal has to lose its halogens and organic ligands before it joins the film. That can decide the outcome, so a lack of growth may be false. In rev-vdW-DF2 a deposit of another composition grows at 475 to 650 °C, which doesn't count as the film. At 475 °C the solids gain 1.3 N for each Hf. Any metal from the precursor by itself grows at this compound face's rates, though it would soon cover the face, so such growth may be false. The precursor's carbon has no sink in the model's main runs, so any that stays shuts the face, and limits the growth by assumption. A lack of deposition by the precursor alone, or a window's upper end, is therefore no sign that it's stable. In the other limit, if its carbon can also become graphite with no barrier, which may be too easy, the precursor alone first goes on depositing at 575 °C in rev-vdW-DF2. Only bare C atoms and chains become graphite, so any other fragments can jam the face, and delay that by over 100 K. Near or below the simulated amounts of NH2*, DFT's layers rebuild the face or react, so their saturation is unsure, and a real face may go on reacting.", "rev-vdW-DF2": {"outcomes": {"50 to 225 °C": "no growth of HfN", "250 to 450 °C": "no growth of HfN, with solid C favoured", "475 °C": "self-limited growth, off the film's composition, with solid C favoured", "500 to 575 °C": "self-limited growth, off the film's composition", "600 to 625 °C": "self-limited growth, off the film's composition; the precursor by itself deposits more if its residues can form HfC", "650 °C": "growth, off the film's composition; the deposit rises steeply with a longer dose of HfCpCl3, to several layers; the precursor by itself deposits more if its residues can form HfC"}, "°C": [100, 150, 200, 250, 300, 350, 400], "Hf in a cycle": [0, 0, 0, 0, 0, 0, 0], "N in a cycle": [0, 0, 0, 0, 0, 0, 0], "Hf from the precursor alone, with no sink for its carbon": [0, 0, 0, 0, 0, 0, 0], "Hf from the precursor alone, if its residues can form solids, and its carbon graphite, with no barrier": [0, 0, 0, 0, 0, 0, 0], "C left in broken ligands by its first dose": [6.9, 7.2, 5.3, 7.1, 8.1, 8.1, 8.1], "at_400_°C_where_the_cycles_give_no_growth": {"left_on_each_nm2": {"HfCp(NH)Cl3*": 1.8, "Cl*": 1.4}, "most_limiting_step": "None was confirmed. Making HfCp(NH)Cl3* → HfCpCl3* + NH* ten times faster both ways raises the growth a few cycles later from 0.0032 to 0.006, the most of 24 tried that pile up no residue, but that gain fades. Over the last 20 of 200 more cycles the mean growth is 0.0045 with that haste, and 0.0032 without. No other step was followed so long."}}, "r²SCAN+rVV10": {"outcomes": {"50 to 225 °C": "no growth of HfN", "250 to 475 °C": "no growth of HfN, with solid C favoured", "500 to 525 °C": "no growth of HfN", "550 to 600 °C": "self-limited growth, off the film's composition, with solid C favoured", "625 °C": "self-limited growth, off the film's composition", "650 °C": "self-limited growth, off the film's composition; the precursor by itself deposits more if its residues can form HfC"}, "°C": [100, 150, 200, 250, 300, 350, 400], "Hf in a cycle": [0, 0, 0, 0, 0, 0, 0], "N in a cycle": [0, 0, 0, 0, 0, 0, 0], "Hf from the precursor alone, with no sink for its carbon": [0, 0, 0, 0, 0, 0, 0], "Hf from the precursor alone, if its residues can form solids, and its carbon graphite, with no barrier": [0, 0, 0, 0, 0, 0, 0], "C left in broken ligands by its first dose": [8.0, 7.7, 7.0, 8.0, 8.1, 8.1, 8.1], "at_400_°C_where_the_cycles_give_no_growth": {"left_on_each_nm2": {"HfCp(NH)Cl3*": 2.2, "NH*": 1.5, "Cl*": 0.29, "NH2*": 0.12}, "most_limiting_step": "HfCpCl3* + NH* → HfCp(NH)Cl3*, in the dose and purge of HfCpCl3. Its barrier on the bare face is 0.68 eV. Made ten times faster both ways, it raises the growth a few cycles later from 7.9e-07 to 0.00049, the most of 1 tried that pile up no residue. Over the last 20 of 200 more cycles the mean growth is 0.00025 with that haste, and 9.3e-05 without."}}, "optB88-vdW": {"outcomes": {"50 to 225 °C": "no growth of HfN", "250 to 475 °C": "no growth of HfN, with solid C favoured", "500 °C": "self-limited growth, off the film's composition, with solid C favoured", "525 °C": "self-limited growth, off the film's composition", "550 °C": "self-limited growth, off the film's composition, with solid C favoured", "575 °C": "self-limited growth, off the film's composition", "600 to 650 °C": "self-limited growth, off the film's composition; the precursor by itself deposits more if its residues can form HfC"}, "°C": [100, 150, 200, 250, 300, 350, 400], "Hf in a cycle": [0, 0, 0, 0, 0, 0, 0], "N in a cycle": [0, 0, 0, 0, 0, 0, 0], "Hf from the precursor alone, with no sink for its carbon": [0, 0, 0, 0, 0, 0, 0], "Hf from the precursor alone, if its residues can form solids, and its carbon graphite, with no barrier": [0, 0, 0, 0, 0, 0, 0], "C left in broken ligands by its first dose": [7.5, 5.6, 6.1, 8.0, 8.1, 8.1, 8.1], "at_400_°C_where_the_cycles_give_no_growth": {"left_on_each_nm2": {"HfCp(NH)Cl3*": 2.0, "Cl*": 1.0, "NH*": 0.091}, "most_limiting_step": "None was confirmed. Making HfCpN* → HfN* + (Cp)* ten times faster both ways raises the growth a few cycles later from 0.0034 to 0.0072, the most of 23 tried that pile up no residue, but that gain fades. Over the last 20 of 200 more cycles the mean growth is 0.005 with that haste, and 0.0034 without. No other step was followed so long."}}, "RPBE": {"outcomes": {"50 to 200 °C": "no growth of HfN", "225 to 325 °C": "no growth of HfN, with solid C favoured", "350 to 425 °C": "no growth of HfN", "450 °C": "no growth of HfN, with solid C favoured", "475 to 550 °C": "self-limited growth, off the film's composition", "575 to 650 °C": "self-limited growth, off the film's composition; the precursor by itself deposits more if its residues can form HfC"}, "°C": [100, 150, 200, 250, 300, 350, 400], "Hf in a cycle": [0, 0, 0, 0, 0, 0, 0.012], "N in a cycle": [0, 0.015, 0, 0, 0, 0, 0.016], "Hf from the precursor alone, with no sink for its carbon": [0, 0, 0, 0, 0, 0, 0], "Hf from the precursor alone, if its residues can form solids, and its carbon graphite, with no barrier": [0, 0, 0, 0, 0, 0, 0], "C left in broken ligands by its first dose": [0.0073, 0.05, 0.67, 1.4, 2.0, 3.6], "at_400_°C_where_the_cycles_give_no_growth": {"left_on_each_nm2": {"Cl*": 4.7, "NH*": 0.51, "cyclo[CCHCHCHCH]*": 0.085}}}, "rev-vdW-DF2, if every adsorbate crowds every other": {"50 to 200 °C": "no growth of HfN", "225 to 400 °C": "no growth of HfN, with solid C favoured", "425 to 500 °C": "self-limited growth, off the film's composition, with solid C favoured", "525 to 600 °C": "self-limited growth, off the film's composition", "625 to 650 °C": "self-limited growth, off the film's composition; the precursor by itself deposits more if its residues can form HfC"}, "rev-vdW-DF2, if a metal atom can join or leave the film with one halogen, as at a kink": {"50 to 225 °C": "no growth of HfN", "250 to 450 °C": "no growth of HfN, with solid C favoured", "475 °C": "self-limited growth, off the film's composition, with solid C favoured", "500 to 550 °C": "self-limited growth, off the film's composition", "575 to 625 °C": "self-limited growth, off the film's composition; the precursor by itself deposits more if its residues can form HfC", "650 °C": "growth, off the film's composition; the deposit rises steeply with a longer dose of HfCpCl3, to several layers; the precursor by itself deposits more if its residues can form HfC"}}, "one_simulated_cycle": {"about": "Cycle 8 of rev-vdW-DF2's simulation at 475 °C, on each nm². Only the largest amounts are given.", "doses": [{"dose": "HfCpCl3", "gases_given_off_less_taken_up": {"HfCpCl3(g)": -0.31, "H2(g)": 0.25, "HfCl4(g)": 0.087, "N2(g)": 0.03, "HCl(g)": 0.028, "C2H2(g)": 0.013, "NH3(g)": 0.0067}, "left_after_its_purge": {"Cl*": 3.7, "Hf(cyclo[CCHCHCHCH])Cl3*": 0.37, "HfCp(NH)Cl3*": 0.34, "cyclo[CCHCHCHCH]*": 0.2}, "change_in_solids": {}}, {"dose": "NH3", "gases_given_off_less_taken_up": {"H2(g)": 1500, "NH3(g)": -1000, "N2(g)": 500, "HCl(g)": 0.4, "CpH(g)": 0.25, "HfCpCl3(g)": 0.054, "C2H2(g)": 0.0091}, "left_after_its_purge": {"Cl*": 3.7, "HfCp(NH)Cl3*": 0.46, "cyclo[CCHCHCHCH]*": 0.081, "Hf(cyclo[CCHCHCHCH])Cl3*": 0.063}, "change_in_solids": {"Hf3N4(s)": 0.044}}]}, "simulated_window_up_to_400_°C": {"rev-vdW-DF2": "none", "r²SCAN+rVV10": "none", "optB88-vdW": "none", "RPBE": "none", "agreement": "No functional has one.", "rev-vdW-DF2, if every adsorbate crowds every other": "none", "rev-vdW-DF2, if the steps whose tops weren't found have no barrier": "none", "rev-vdW-DF2, if a metal atom can join or leave the film with one halogen, as at a kink": "none"}}